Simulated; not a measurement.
{"formula": "La8Ir3Te4S", "space_group": "R-3m", "property": "electric field gradients and quadrupole couplings", "method": {"name": "r²SCAN+rVV10", "program": "dft", "known_error": "These runs use's own PAW data, which differ from the ground state's."}, "notes": ["The gradients are for atoms at rest. Vzz is the tensor's principal value of largest size. A coupling is the size of eQVzz/h, for the isotope's tabulated quadrupole moment Q (Stone, IAEA, INDC(NDS)-0833, 2021). A site's number counts its element's sites in the structure's order.", "Spin–orbit coupling is left out, which can move the gradients at and beside Ir and Te. In our tests it moved some heavy elements' by next to nothing, and Bi's in Bi₂Se₃ by over half."], "caution": "Some of these results are doubtful; see the notes after them.", "values": {"sites": {"La1": {"Vzz_1e21_V_per_m2": -4.51, "asymmetry": 0.0, "isotope": "139La", "quadrupole_coupling_size_MHz": 22.4, "highest_NQR_line_MHz": 4.81}, "La2": {"Vzz_1e21_V_per_m2": 2.6, "asymmetry": 0.8, "isotope": "139La", "quadrupole_coupling_size_MHz": 13.0, "highest_NQR_line_MHz": 2.59}, "Ir": {"Vzz_1e21_V_per_m2": -8.77, "asymmetry": 0.14, "Vzz_axis": "at 75° to its shortest bond (to La)", "isotope": "191Ir", "quadrupole_coupling_size_MHz": 173, "highest_NQR_line_MHz": 86.8}, "Te1": {"Vzz_1e21_V_per_m2": 4.05, "asymmetry": 0.0}, "Te2": {"Vzz_1e21_V_per_m2": 7.17, "asymmetry": 0.7}, "S": {"Vzz_1e21_V_per_m2": 0.28, "asymmetry": 0.0, "isotope": "33S", "quadrupole_coupling_size_MHz": 0.47, "highest_NQR_line_MHz": 0.235}}}, "structure": {"cell": {"a": 8.592, "c": 22.649}, "sites": [["La", "6c", 0, 0, 0.2371], ["La", "18h", 0.1614, 0.8386, 0.0965], ["Ir", "9d", 0.5, 0, 0.5], ["Te", "3a", 0, 0, 0], ["Te", "9e", 0.5, 0, 0], ["S", "3b", 0, 0, 0.5]], "relaxed_in": "r²SCAN+rVV10", "starting_structure": "a calculated one from the Alexandria database"}, "ground_state": {"method": "r²SCAN+rVV10", "program": "dft", "energy_above_hull_meV_per_atom": 18, "magnetic_order": "none"}, "notes_on_the_results": {"notes": ["At Ir, a coarser mesh of k-points changes the gradient by 6%.", "Among the atoms of Ir, Vzz lies along 3 different directions.", "By Löwdin's projections in the DFT code, Ir's d orbitals hold 8.16 electrons, and dxy + dx²−y² − (dxz + dyz)/2 − dz² is −0.08, with z along the axis of Vzz. These counts move charge from anions to cations, so they compare only between sites with like neighbours, and to about 0.03 electron. A positive imbalance makes Vzz more positive, but uneven p orbitals, which aren't counted, often outweigh it.", "The gradient at Ir is less sure than the known error says.", "At La1, La2, Te1, Te2 and S, a coarser mesh of k-points may change the gradient by up to a quarter, or by 0.04 × 10²¹ V/m² where it is small."]}, "run_times": {"this_property": ["r²SCAN+rVV10 single point with electric field gradients (16 atoms, 432 k-points): 4.6 min on 4 vCPUs (Intel Xeon).", "r²SCAN+rVV10 single point with electric field gradients on a coarser k-mesh as a check (16 atoms, 6×6×6 k-mesh): 68 s on 4 vCPUs (Intel Xeon).", "r²SCAN+rVV10 single point (16 atoms, 448 k-points): 65 s on 16 vCPUs (Intel Xeon).", "Together these used 40 vCPU-minutes."]}}